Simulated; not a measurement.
{"formula": "Ca2Zn3Al", "space_group": "Fmmm", "property": "relaxed structure and formation energy", "method": {"name": "r²SCAN", "program": "dft", "known_error": "On alloys and other crystals with few anions or none in our tests, it missed measured formation enthalpies by 0.05 eV per atom and volumes by 1.5% on average. Its competing phases and elements may have used any of our builds. Put on one zero, their energies agreed within 0.13 meV per atom in nine of ten, but about one magnetic run in fifty ended in another state."}, "notes": ["A learned potential took the relaxation's first steps, and DFT finished it. No distortion of lower symmetry was looked for, except any that an order of spins or orbitals brings, so the crystal may be unstable against one.", "The hull is built from a list of measured and predicted phases of these elements, in the same method. Most of those were relaxed by a learned potential and then loosely by DFT, which in a few left the potential's cell as it was.", "The states at the Fermi level are averaged over about 0.1 eV.", "A label such as Ca1 counts that element's sites, in the structure's order.", "The formation energy is relative to fcc Ca, hcp Zn and fcc Al."], "structure": {"cell": {"a": 7.424, "b": 9.017, "c": 15.6}, "sites": [["Ca", "8f", 0.25, 0.25, 0.25], ["Ca", "8g", 0.2451, 0, 0], ["Zn", "8i", 0, 0, 0.1663], ["Zn", "16m", 0, 0.2498, 0.4171], ["Al", "8i", 0, 0, 0.334]], "relaxed_in": "r²SCAN", "before_relaxation": {"source": "a calculated one from the Alexandria database", "space_group": "Fmmm", "cell": {"a": 7.309, "b": 9.146, "c": 15.832}, "sites": [["Ca", "8f", 0.25, 0.25, 0.25], ["Ca", "8g", 0.2465, 0, 0], ["Zn", "8i", 0, 0, 0.1669], ["Zn", "16m", 0, 0.2495, 0.417], ["Al", "8i", 0, 0, 0.3337]]}}, "values": {"formation_energy_eV_per_atom": -0.288, "energy_above_hull_meV_per_atom": 42, "cohesive_energy_eV_per_atom": 2.32, "band_gap_eV": 0.0, "states_at_fermi_level_per_eV_per_atom": 0.57, "unenhanced_sommerfeld_coefficient_mJ_per_K2_per_mol_of_atoms": 1.34, "density_g_per_cm3": 3.86, "volume_Å3_per_atom": 21.76, "magnetic_order": "none", "dimensions_of_bonding": 3, "is_polar": false, "nearest_neighbours_Å": {"Zn–Zn": 2.59, "Zn–Al": 2.6, "Ca–Zn": 3.17}, "neighbours": {"Ca1": "8 Zn at 3.20 Å, 4 Al at 3.20 Å and 2 Ca at 3.71 Å", "Ca2": "10 Zn (6 at 3.17 and 4 at 3.21 Å), 2 Al at 3.21 Å and 2 Ca at 3.64 and 3.78 Å", "Zn1": "2 Zn at 2.60 Å, 1 Al at 2.61 Å and 6 Ca (2 at 3.17 and 4 at 3.20 Å)", "Zn2": "2 Zn at 2.59 and 2.60 Å, 1 Al at 2.60 Å and 6 Ca (2 at 3.17, 2 at 3.20 and 2 at 3.21 Å)", "Al": "3 Zn (2 at 2.60 and 1 at 2.61 Å) and 6 Ca (4 at 3.20 and 2 at 3.21 Å)"}, "lowest_mixture_of_other_formulas": [{"formula": "CaZn2", "space_group": "Imma", "share_of_atoms": 0.5, "formation_energy_eV_per_atom": -0.318, "structure_is_from": "the Materials Project"}, {"formula": "CaZnAl", "space_group": "Imm2", "share_of_atoms": 0.5, "formation_energy_eV_per_atom": -0.342, "structure_is_by_analogy": true}], "energy_above_that_mixture_meV_per_atom": 42}, "notes_on_the_results": {"notes": ["Another structure of this formula, one built by analogy with a form of Ca₂Ag₃Al, in space group P6_3/mmc, lies 42 meV per atom below the crystal. That structure has a formation energy of −0.330 eV per atom and 19.9 Å³ per atom, and is listed with 12 atoms in its primitive cell. On its own mesh of k-points, that structure's gap is zero in r²SCAN.", "No lower state came from starting with parallel spins."]}, "run_times": {"relaxation_and_ground_state": ["The learned potential PET-MAD, first guess at the structure, which DFT may not use (12 atoms): 8 s on 4 vCPUs (AMD EPYC).", "r²SCAN single point, 4 runs (12 atoms): from 14 s (128 k-points, light settings) to 42 s (128 k-points, spin-polarised, light settings) on 4 vCPUs (Intel Xeon), summing to 2.0 min.", "r²SCAN single point (12 atoms, 400 k-points): 17 s on 16 vCPUs (Intel Xeon).", "r²SCAN relaxation (12 atoms, 189 k-points, 5 steps): 13 s on 16 vCPUs (Intel Xeon).", "r²SCAN single point with band energies (12 atoms, 189 k-points, bands at 160 k-points): 18 s on 16 vCPUs (Intel Xeon).", "Together these used 21 vCPU-minutes."]}}